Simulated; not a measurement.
{"formula": "ZnAlCrO4", "space_group": "Imma", "property": "shifts of the vibrations at Γ with pressure", "method": {"name": "harmonic modes at Γ, from force constants by displacements in r²SCAN+U, in cells with 2% less and more volume, with the shape and atoms relaxed, in the same magnetic order", "program": "The DFT code, with our own scripts for the modes and their slopes", "known_error": "We haven't tested a magnet's slopes against measurement, but in 14 insulators without moments, half of 62 measured slopes, all under 10 cm⁻¹ per GPa, were met within 0.4."}, "notes": ["A Grüneisen parameter is −d ln ν/d ln V, and a slope is that times the frequency over the bulk modulus, both at zero pressure and 0 K.", "Polar modes are taken at their transverse frequencies.", "In our tests, two codes' Grüneisen parameters differed by up to 0.15 for lines above 170 cm⁻¹, and mostly by up to 0.4 for those from 90 to 150, and none under 90 was compared.", "The remaining notes are on the crystal's structure and ground state.", "In our tests on oxides, the gap in r²SCAN with a U missed measured ones by 0.5 eV on average, and was about as often too wide as too narrow.", "r²SCAN+U can choose the wrong magnetic order, or give one to a crystal that really has none."], "structure": {"cell": {"a": 5.763, "b": 5.816, "c": 8.246}, "sites": [["Zn", "4e", 0, 0.25, 0.6264], ["Al", "4c", 0.25, 0.25, 0.25], ["Cr", "4a", 0, 0, 0], ["O", "8h", 0, 0.0308, 0.241], ["O", "8i", 0.2325, 0.25, 0.0198]], "relaxed_in": "r²SCAN+U (U = 1 eV on Cr)", "starting_structure": "a calculated one, made by putting other elements into a structure from the Materials Project or the Crystallography Open Database and relaxing it with the learned potential PET-OMat"}, "values": {"highest_mode_slope_cm-1_per_GPa": 4.6, "highest_mode_gruneisen_parameter": 1.28, "least_gruneisen_parameter_of_modes_from_50_cm-1": -0.03, "modes": [{"frequency_cm-1": 182, "symmetry": "B3g", "allowed_in": "Raman", "gruneisen_parameter": 1.12, "slope_cm-1_per_GPa": 1.0, "kinetic_energy_and_motion": "Zn 94%"}, {"frequency_cm-1": 185, "symmetry": "B2g", "allowed_in": "Raman", "gruneisen_parameter": 0.9, "slope_cm-1_per_GPa": 0.8, "kinetic_energy_and_motion": "Zn 95%"}, {"frequency_cm-1": 189, "symmetry": "Ag", "allowed_in": "Raman", "gruneisen_parameter": 1.17, "slope_cm-1_per_GPa": 1.1, "kinetic_energy_and_motion": "Zn 95%"}, {"frequency_cm-1": 192, "symmetry": "B2u", "allowed_in": "infrared", "gruneisen_parameter": 0.9, "slope_cm-1_per_GPa": 0.8, "kinetic_energy_and_motion": "Zn 56%, Cr 29%"}, {"frequency_cm-1": 197, "symmetry": "B1u", "allowed_in": "infrared", "gruneisen_parameter": 0.65, "slope_cm-1_per_GPa": 0.6, "kinetic_energy_and_motion": "Zn 55%, Cr 20%, O 17%"}, {"frequency_cm-1": 206, "symmetry": "B3u", "allowed_in": "infrared", "gruneisen_parameter": 0.61, "slope_cm-1_per_GPa": 0.6, "kinetic_energy_and_motion": "Zn 59%, O 17%"}, {"frequency_cm-1": 220, "symmetry": "B2u", "allowed_in": "infrared", "gruneisen_parameter": 0.0, "slope_cm-1_per_GPa": 0.0, "kinetic_energy_and_motion": "Cr 65%, O 20%"}, {"frequency_cm-1": 226, "symmetry": "Au", "allowed_in": "neither Raman nor infrared", "gruneisen_parameter": -0.03, "slope_cm-1_per_GPa": 0.0, "kinetic_energy_and_motion": "Cr 56%, Al 22%, O 22%"}, {"frequency_cm-1": 241, "symmetry": "B3u", "allowed_in": "infrared", "gruneisen_parameter": 0.05, "slope_cm-1_per_GPa": 0.1, "kinetic_energy_and_motion": "Al 55%, O 24%, Cr 19%"}, {"frequency_cm-1": 326, "symmetry": "B1u", "allowed_in": "infrared", "gruneisen_parameter": 0.59, "slope_cm-1_per_GPa": 0.9, "kinetic_energy_and_motion": "Cr 74%, Al 15%"}, {"frequency_cm-1": 356, "symmetry": "Au", "allowed_in": "neither Raman nor infrared", "gruneisen_parameter": 1.36, "slope_cm-1_per_GPa": 2.4, "kinetic_energy_and_motion": "Al 72%, Cr 28%"}, {"frequency_cm-1": 360, "symmetry": "B1g", "allowed_in": "Raman", "gruneisen_parameter": 1.54, "slope_cm-1_per_GPa": 2.7, "kinetic_energy_and_motion": "O 100%; stretches Al–O"}, {"frequency_cm-1": 388, "symmetry": "B2g", "allowed_in": "Raman", "gruneisen_parameter": 1.58, "slope_cm-1_per_GPa": 3.0, "kinetic_energy_and_motion": "O 99%; stretches Al–O"}, {"frequency_cm-1": 411, "symmetry": "B3g", "allowed_in": "Raman", "gruneisen_parameter": 1.61, "slope_cm-1_per_GPa": 3.2, "kinetic_energy_and_motion": "O 98%"}, {"frequency_cm-1": 421, "symmetry": "B1u", "allowed_in": "infrared", "gruneisen_parameter": 1.5, "slope_cm-1_per_GPa": 3.1, "kinetic_energy_and_motion": "Al 46%, Cr 27%, O 19%"}, {"frequency_cm-1": 438, "symmetry": "B2u", "allowed_in": "infrared", "gruneisen_parameter": 1.47, "slope_cm-1_per_GPa": 3.1, "kinetic_energy_and_motion": "Cr 42%, O 31%, Al 17%"}, {"frequency_cm-1": 439, "symmetry": "Ag", "allowed_in": "Raman", "gruneisen_parameter": 1.3, "slope_cm-1_per_GPa": 2.8, "kinetic_energy_and_motion": "O 99%"}, {"frequency_cm-1": 449, "symmetry": "B3u", "allowed_in": "infrared", "gruneisen_parameter": 1.16, "slope_cm-1_per_GPa": 2.5, "kinetic_energy_and_motion": "Al 60%, O 21%"}, {"frequency_cm-1": 459, "symmetry": "B2u", "allowed_in": "infrared", "gruneisen_parameter": 1.75, "slope_cm-1_per_GPa": 3.9, "kinetic_energy_and_motion": "O 69%, Al 26%; stretches Al–O"}, {"frequency_cm-1": 467, "symmetry": "Au", "allowed_in": "neither Raman nor infrared", "gruneisen_parameter": 1.69, "slope_cm-1_per_GPa": 3.9, "kinetic_energy_and_motion": "O 78%, Cr 16%"}, {"frequency_cm-1": 467, "symmetry": "B3u", "allowed_in": "infrared", "gruneisen_parameter": 1.93, "slope_cm-1_per_GPa": 4.4, "kinetic_energy_and_motion": "O 66%, Al 33%; stretches Al–O"}, {"frequency_cm-1": 473, "symmetry": "B1g", "allowed_in": "Raman", "gruneisen_parameter": 1.08, "slope_cm-1_per_GPa": 2.5, "kinetic_energy_and_motion": "O 100%"}, {"frequency_cm-1": 492, "symmetry": "B3g", "allowed_in": "Raman", "gruneisen_parameter": 1.78, "slope_cm-1_per_GPa": 4.3, "kinetic_energy_and_motion": "O 96%; stretches Zn–O"}, {"frequency_cm-1": 504, "symmetry": "B1u", "allowed_in": "infrared", "gruneisen_parameter": 1.53, "slope_cm-1_per_GPa": 3.8, "kinetic_energy_and_motion": "O 59%, Al 29%; stretches Al–O"}, {"frequency_cm-1": 510, "symmetry": "B2u", "allowed_in": "infrared", "gruneisen_parameter": 1.3, "slope_cm-1_per_GPa": 3.2, "kinetic_energy_and_motion": "O 72%, Cr 21%"}, {"frequency_cm-1": 516, "symmetry": "Ag", "allowed_in": "Raman", "gruneisen_parameter": 1.72, "slope_cm-1_per_GPa": 4.3, "kinetic_energy_and_motion": "O 96%; stretches Zn–O"}, {"frequency_cm-1": 519, "symmetry": "B3u", "allowed_in": "infrared", "gruneisen_parameter": 1.49, "slope_cm-1_per_GPa": 3.8, "kinetic_energy_and_motion": "O 69%, Cr 19%; stretches Al–O"}, {"frequency_cm-1": 527, "symmetry": "B2g", "allowed_in": "Raman", "gruneisen_parameter": 1.47, "slope_cm-1_per_GPa": 3.8, "kinetic_energy_and_motion": "O 97%"}, {"frequency_cm-1": 550, "symmetry": "Au", "allowed_in": "neither Raman nor infrared", "gruneisen_parameter": 1.12, "slope_cm-1_per_GPa": 3.0, "kinetic_energy_and_motion": "O 99%; stretches Al–O"}, {"frequency_cm-1": 560, "symmetry": "B1u", "allowed_in": "infrared", "gruneisen_parameter": 1.2, "slope_cm-1_per_GPa": 3.3, "kinetic_energy_and_motion": "O 77%, Al 16%; stretches Al–O"}, {"frequency_cm-1": 588, "symmetry": "B1u", "allowed_in": "infrared", "gruneisen_parameter": 0.94, "slope_cm-1_per_GPa": 2.7, "kinetic_energy_and_motion": "Al 52%, O 27%, Cr 20%"}, {"frequency_cm-1": 615, "symmetry": "B2u", "allowed_in": "infrared", "gruneisen_parameter": 1.61, "slope_cm-1_per_GPa": 4.8, "kinetic_energy_and_motion": "O 63%, Al 25%; stretches Al–O and Zn–O"}, {"frequency_cm-1": 625, "symmetry": "B2g", "allowed_in": "Raman", "gruneisen_parameter": 1.27, "slope_cm-1_per_GPa": 3.9, "kinetic_energy_and_motion": "O 99%; stretches Al–O and Zn–O"}, {"frequency_cm-1": 631, "symmetry": "B1u", "allowed_in": "infrared", "gruneisen_parameter": 1.52, "slope_cm-1_per_GPa": 4.7, "kinetic_energy_and_motion": "O 69%, Al 18%; stretches Zn–O and Al–O"}, {"frequency_cm-1": 632, "symmetry": "Ag", "allowed_in": "Raman", "gruneisen_parameter": 1.22, "slope_cm-1_per_GPa": 3.8, "kinetic_energy_and_motion": "O 99%"}, {"frequency_cm-1": 637, "symmetry": "B3g", "allowed_in": "Raman", "gruneisen_parameter": 1.16, "slope_cm-1_per_GPa": 3.6, "kinetic_energy_and_motion": "O 99%"}, {"frequency_cm-1": 644, "symmetry": "B3u", "allowed_in": "infrared", "gruneisen_parameter": 1.55, "slope_cm-1_per_GPa": 4.9, "kinetic_energy_and_motion": "O 73%; stretches Zn–O and Al–O"}, {"frequency_cm-1": 707, "symmetry": "B1u", "allowed_in": "infrared", "gruneisen_parameter": 1.46, "slope_cm-1_per_GPa": 5.1, "kinetic_energy_and_motion": "O 95%; stretches Zn–O and Al–O"}, {"frequency_cm-1": 728, "symmetry": "Ag", "allowed_in": "Raman", "gruneisen_parameter": 1.28, "slope_cm-1_per_GPa": 4.6, "kinetic_energy_and_motion": "O 100%; stretches Zn–O"}], "bulk_modulus_GPa": 205, "percent_change_of_axes_for_1_percent_of_volume": {"a": 0.36, "b": 0.35, "c": 0.29}}, "ground_state": {"method": "r²SCAN+U", "program": "dft", "energy_above_hull_meV_per_atom": 2, "magnetic_order": "antiferromagnetic"}, "notes_on_the_results": {"notes": ["A separate calculation of its harmonic spectrum, by frozen waves, found no imaginary mode at its own wavevectors."]}, "run_times": {"this_property": ["r²SCAN+U relaxation in a fixed cell, 6 runs (28 atoms, 150 k-points, spin-polarised): from 25 s (2 steps) to 41 s (4 steps) on 16 vCPUs, summing to 3.3 min.", "r²SCAN+U finite-difference Γ-point phonons with their ground state, 3 runs (28 atoms, 36 k-points, spin-polarised): 1.8 to 3.2 min each on 16 vCPUs, summing to 8.0 min.", "Together these used 3.0 vCPU-hours."]}}